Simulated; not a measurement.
{"material": "Rh(001) on Al₂O₃(11−20) (corundum structure)", "family": "metal films on oxides and halides", "design": {"metal": "Rh(001)", "substrate": "Al2O3(11-20)"}, "interface": "Rh(001) on Al₂O₃(11−20) (corundum structure)", "metal_structure": "fcc", "model": "A clean film on a clean face, at 0 K. It is strained to a common cell with at least six of its atoms to a layer, and never to a smaller one or a multiple of that, even where the two lattices match, so it usually meets the face at many different sites. The work of adhesion is the work to part them, or twice the metal's surface energy if that is less. The contact angle follows from it by the Young–Dupré equation.", "method": "r²SCAN+rVV10 with PAW at 450 eV, in the DFT code. The learned potential PET-MAD searched for the face's reconstruction and the film's placing, and DFT relaxed the lowest that it found, with the ceramic's lower half held and the film's outer layers rigid. There is no dipole correction. Each material's crystal and surface energy, and an insulator's band edges, were calculated once beforehand, and aren't among this design's timed runs.", "check_against_measurements": {"summary": "The work of adhesion was compared with published wetting, mostly read at second hand (Harding 1970, Ogino 1973, Li 1992, Gladkikh 2015, and others). Nearly all is of liquid drops, whose works were divided by 0.78, the median ratio of the liquids' measured tensions to the calculated surface energies. On 46 pairs, changes were 0.73 J/m² off, against 0.84 for predicting none, but changes of substrate alone were no better than predicting none, and Fe, Co and Ni on silica came out about 1 J/m² too low. So the least change is supported only for a change of metal. A single contact angle, fitted to all pairs, does better, at 0.60. Pairs that reacted in the laboratory were left out, though some are allowed here, such as Ti on MgO. The angle was not scored, and the height and the barrier are unchecked. Three pairs that were found later, on Y₂O₃ and BaTiO₃, were missed by 0.4 to 0.6 J/m², and leave those figures nearly as they are. Only 16 of the listed crystals were compared, so the rest are unchecked, as are films of Sb, Bi and compounds.", "properties": {"work of adhesion": {"bar": "missed, with an error in a change of 0.73 J/m² where at most 0.45 was allowed, and 73% of signs right where 80% were needed", "least_change_taken_as_resolved": "0.8 J/m²"}}, "failed": {"a work of adhesion's change between two substrates": "an error in a change of 0.68 J/m², against a bar of 0.45 and 0.60 for predicting no change"}}, "work_of_adhesion_J_per_m2": 1.67, "work_to_part_J_per_m2": 1.67, "work_to_part_before_sides_relax_J_per_m2": 2.28, "work_to_part_by_PET_MAD_J_per_m2": 0.99, "given_back_as_sides_relax_J_per_m2": {"film": 0.09, "ceramic": 0.52}, "contact_angle_degrees": 117, "metal_surface_energy_J_per_m2": 3.08, "ceramic_surface_energy_mean_of_both_faces_J_per_m2": 2.51, "first_layer_above_highest_ceramic_atom_angstrom": 1.71, "first_layer_to_nearest_ceramic_atom": {"Rh–O": {"least_angstrom": 2.09, "mean_angstrom": 2.36, "film_atoms": 10, "film_atoms_near_the_least": 8, "near_means_within_angstrom": 0.35}, "Rh–Al": {"least_angstrom": 2.56, "mean_angstrom": 2.87, "film_atoms": 10, "film_atoms_near_the_least": 5, "near_means_within_angstrom": 0.35}}, "in_the_top_angstrom_of_a_cell_of_the_bare_face": "3 O and 4 Al", "area_angstrom2": 71.2, "film_principal_strains": [0.0568, -0.0614], "angle_as_laid_between_film_shortest_in_plane_bond_and_face_shortest_repeat_degrees": 0.0, "k_mesh": [5, 2, 1], "electron_barrier_with_HSE06_edges_eV": 3.64, "ceramic_HSE06_gap_on_its_mesh_eV": 8.16, "barrier_range_over_the_middle_atoms_eV": 0.32, "barrier_definition": "The bulk's HSE06 conduction edge, lined up on the electrostatic potential at the slab's middle atoms, less the slab's r²SCAN+rVV10 Fermi level. The range is the span of those atoms' line-ups. That span is between single sites of a thin, relaxed slab, and isn't the mean's error. In 173 test designs the innermost atoms alone moved the mean by at most about 0.25 eV.", "bulk_HSE06_and_r2SCAN_edges_seconds_on_16_CPUs": 27, "structure_relaxed_by_PET_MAD": {"cell_angstrom": [[0.521, 5.094, 0.0], [-13.972, 0.0, 0.0], [0.0, 0.0, 27.408]], "elements": ["O", "O", "O", "O", "O", "O", "Al", "Al", "Al", "Al", "Al", "Al", "Al", "Al", "O", "O", "O", "O", "O", "O", "O", "O", "O", "O", "O", "O", "Al", "Al", "Al", "Al", "Al", "Al", "Al", "Al", "O", "O", "O", "O", "O", "O", "O", "O", "O", "O", "O", "O", "Al", "Al", "Al", "Al", "Al", "Al", "Al", "Al", "O", "O", "O", "O", "O", "O", "O", "O", "O", "O", "O", "O", "Al", "Al", "Al", "Al", "Al", "Al", "Al", "Al", "O", "O", "O", "O", "O", "O", "Rh", "Rh", "Rh", "Rh", "Rh", "Rh", "Rh", "Rh", "Rh", "Rh", "Rh", "Rh", "Rh", "Rh", "Rh", "Rh", "Rh", "Rh", "Rh", "Rh", "Rh", "Rh", "Rh", "Rh", "Rh", "Rh", "Rh", "Rh", "Rh", "Rh", "Rh", "Rh", "Rh", "Rh", "Rh", "Rh", "Rh", "Rh", "Rh", "Rh"], "positions_angstrom": [[-1.228, 5.091, 5.5], [-8.213, 5.091, 5.5], [-4.003, 1.808, 5.752], [-10.989, 1.808, 5.752], [-5.955, 3.285, 5.753], [-12.941, 3.285, 5.753], [-2.392, 1.327, 6.387], [-9.378, 1.327, 6.387], [-0.582, 3.762, 6.388], [-7.568, 3.762, 6.388], [-4.218, 3.486, 6.476], [-11.204, 3.486, 6.476], [-5.741, 1.606, 6.475], [-12.727, 1.606, 6.475], [-0.517, 1.777, 7.044], [-7.503, 1.777, 7.044], [-2.457, 3.316, 7.046], [-9.443, 3.316, 7.046], [-4.719, 5.094, 7.277], [-11.705, 5.094, 7.277], [-4.98, 2.546, 7.971], [-11.966, 2.546, 7.971], [-0.229, 4.333, 8.097], [-7.215, 4.333, 8.097], [-2.744, 0.761, 8.097], [-9.729, 0.761, 8.097], [-5.553, 4.073, 8.82], [-12.538, 4.073, 8.82], [-4.406, 1.021, 8.821], [-11.392, 1.021, 8.821], [-0.939, 1.064, 8.76], [-7.925, 1.064, 8.76], [-2.034, 4.03, 8.76], [-9.02, 4.03, 8.76], [-6.23, 0.78, 9.521], [-13.216, 0.78, 9.521], [-3.728, 4.314, 9.521], [-10.714, 4.314, 9.521], [-1.486, 2.547, 9.713], [-8.472, 2.547, 9.713], [-1.748, 0.0, 10.291], [-8.733, 0.004, 10.273], [-3.991, 1.762, 10.49], [-10.977, 1.766, 10.481], [-5.964, 3.331, 10.48], [-12.953, 3.331, 10.489], [-2.312, 1.495, 11.202], [-9.283, 1.511, 11.168], [-0.67, 3.596, 11.194], [-7.646, 3.6, 11.172], [-4.175, 3.6, 11.194], [-11.153, 3.598, 11.187], [-5.791, 1.491, 11.189], [-12.786, 1.504, 11.174], [-0.496, 1.775, 11.903], [-7.484, 1.781, 11.89], [-2.481, 3.316, 11.905], [-9.46, 3.322, 11.876], [-4.724, 5.093, 12.092], [-11.688, 5.106, 12.07], [-5.008, 2.524, 12.712], [-11.944, 2.553, 12.716], [-0.244, 4.319, 12.923], [-7.268, 4.319, 12.884], [-2.716, 0.774, 12.954], [-9.679, 0.816, 12.91], [-5.569, 3.988, 13.696], [-12.486, 4.034, 13.695], [-4.495, 1.019, 13.662], [-11.421, 1.001, 13.57], [-0.893, 1.082, 13.558], [-7.916, 1.119, 13.543], [-2.076, 4.006, 13.551], [-9.02, 3.988, 13.514], [-6.312, 0.672, 14.238], [-13.185, 0.766, 14.199], [-3.748, 4.316, 14.199], [-10.636, 4.357, 14.201], [-1.472, 2.554, 14.427], [-8.402, 2.593, 14.46], [-1.596, 1.381, 16.215], [-4.24, 1.969, 16.241], [-6.656, 2.743, 15.944], [-9.685, 2.992, 16.258], [-12.405, 3.505, 16.277], [-0.96, 3.92, 16.048], [-3.702, 4.482, 16.259], [-7.331, 0.162, 16.148], [-9.997, 0.474, 16.164], [-12.757, 0.993, 16.25], [-0.372, -0.044, 18.058], [-3.023, 0.519, 18.161], [-5.71, 0.993, 18.127], [-8.524, 1.538, 18.043], [-11.224, 1.976, 18.12], [0.076, 2.479, 18.14], [-2.652, 3.043, 18.123], [-5.454, 3.538, 18.079], [-8.059, 4.057, 18.042], [-10.862, 4.506, 18.095], [-1.458, 1.496, 20.014], [-4.201, 2.006, 20.014], [-6.943, 2.515, 20.014], [-9.685, 3.025, 20.014], [-12.427, 3.534, 20.014], [-1.198, 4.043, 20.014], [-3.94, 4.553, 20.014], [-7.203, -0.032, 20.014], [-9.945, 0.478, 20.014], [-12.688, 0.987, 20.014], [-0.217, -0.032, 21.908], [-2.96, 0.478, 21.908], [-5.702, 0.987, 21.908], [-8.444, 1.496, 21.908], [-11.186, 2.006, 21.908], [0.043, 2.515, 21.908], [-2.699, 3.025, 21.908], [-5.442, 3.534, 21.908], [-8.184, 4.044, 21.908], [-10.926, 4.553, 21.908]]}, "structure_relaxed_by_DFT": {"cell_angstrom": [[0.521, 5.094, 0.0], [-13.972, 0.0, 0.0], [0.0, 0.0, 27.408]], "elements": ["O", "O", "O", "O", "O", "O", "Al", "Al", "Al", "Al", "Al", "Al", "Al", "Al", "O", "O", "O", "O", "O", "O", "O", "O", "O", "O", "O", "O", "Al", "Al", "Al", "Al", "Al", "Al", "Al", "Al", "O", "O", "O", "O", "O", "O", "O", "O", "O", "O", "O", "O", "Al", "Al", "Al", "Al", "Al", "Al", "Al", "Al", "O", "O", "O", "O", "O", "O", "O", "O", "O", "O", "O", "O", "Al", "Al", "Al", "Al", "Al", "Al", "Al", "Al", "O", "O", "O", "O", "O", "O", "Rh", "Rh", "Rh", "Rh", "Rh", "Rh", "Rh", "Rh", "Rh", "Rh", "Rh", "Rh", "Rh", "Rh", "Rh", "Rh", "Rh", "Rh", "Rh", "Rh", "Rh", "Rh", "Rh", "Rh", "Rh", "Rh", "Rh", "Rh", "Rh", "Rh", "Rh", "Rh", "Rh", "Rh", "Rh", "Rh", "Rh", "Rh", "Rh", "Rh"], "positions_angstrom": [[-1.228, 5.091, 5.5], [-8.213, 5.091, 5.5], [-4.003, 1.808, 5.752], [-10.989, 1.808, 5.752], [-5.955, 3.285, 5.753], [-12.941, 3.285, 5.753], [-2.392, 1.327, 6.387], [-9.378, 1.327, 6.387], [-0.582, 3.762, 6.388], [-7.568, 3.762, 6.388], [-4.218, 3.486, 6.476], [-11.204, 3.486, 6.476], [-5.741, 1.606, 6.475], [-12.727, 1.606, 6.475], [-0.517, 1.777, 7.044], [-7.503, 1.777, 7.044], [-2.457, 3.316, 7.046], [-9.443, 3.316, 7.046], [-4.719, 5.094, 7.277], [-11.705, 5.094, 7.277], [-4.98, 2.546, 7.971], [-11.966, 2.546, 7.971], [-0.229, 4.333, 8.097], [-7.215, 4.333, 8.097], [-2.744, 0.761, 8.097], [-9.729, 0.761, 8.097], [-5.553, 4.073, 8.82], [-12.538, 4.073, 8.82], [-4.406, 1.021, 8.821], [-11.392, 1.021, 8.821], [-0.939, 1.064, 8.76], [-7.925, 1.064, 8.76], [-2.034, 4.03, 8.76], [-9.02, 4.03, 8.76], [-6.23, 0.78, 9.521], [-13.216, 0.78, 9.521], [-3.728, 4.314, 9.521], [-10.714, 4.314, 9.521], [-1.486, 2.547, 9.713], [-8.472, 2.547, 9.713], [-1.746, 0.001, 10.286], [-8.732, 0.001, 10.257], [-3.986, 1.759, 10.482], [-10.976, 1.778, 10.465], [-5.968, 3.315, 10.463], [-12.956, 3.336, 10.482], [-2.306, 1.492, 11.212], [-9.285, 1.507, 11.162], [-0.665, 3.604, 11.211], [-7.656, 3.59, 11.162], [-4.16, 3.578, 11.164], [-11.151, 3.606, 11.2], [-5.791, 1.489, 11.2], [-12.783, 1.516, 11.166], [-0.49, 1.782, 11.897], [-7.485, 1.775, 11.878], [-2.48, 3.318, 11.896], [-9.457, 3.324, 11.877], [-4.748, 5.064, 12.04], [-11.675, 5.123, 12.049], [-5.008, 2.522, 12.703], [-11.932, 2.577, 12.703], [-0.25, 4.319, 12.929], [-7.257, 4.299, 12.85], [-2.718, 0.785, 12.935], [-9.684, 0.803, 12.853], [-5.514, 4.111, 13.489], [-12.497, 4.009, 13.762], [-4.446, 1.104, 13.78], [-11.425, 0.993, 13.495], [-0.884, 1.088, 13.549], [-7.947, 1.117, 13.526], [-2.089, 4.019, 13.546], [-8.992, 3.989, 13.521], [-6.342, 0.695, 14.222], [-13.172, 0.764, 14.17], [-3.77, 4.345, 14.17], [-10.595, 4.406, 14.23], [-1.485, 2.556, 14.437], [-8.464, 2.556, 14.456], [-1.694, 1.281, 16.14], [-4.319, 1.805, 16.241], [-6.97, 2.386, 16.136], [-9.946, 2.765, 16.139], [-12.604, 3.349, 16.241], [-1.24, 3.864, 16.122], [-4.047, 4.332, 16.241], [-7.361, -0.183, 16.06], [-10.08, 0.238, 16.055], [-12.879, 0.824, 16.237], [-0.406, -0.216, 18.055], [-3.073, 0.282, 18.06], [-5.884, 0.806, 18.038], [-8.688, 1.317, 17.959], [-11.344, 1.807, 18.084], [-0.116, 2.315, 18.093], [-2.827, 2.842, 18.088], [-5.581, 3.346, 18.082], [-8.234, 3.843, 17.971], [-11.03, 4.345, 18.035], [-1.603, 1.304, 19.958], [-4.346, 1.814, 19.958], [-7.088, 2.323, 19.958], [-9.83, 2.832, 19.958], [-12.572, 3.342, 19.958], [-1.343, 3.851, 19.958], [-4.085, 4.361, 19.958], [-7.348, -0.224, 19.958], [-10.09, 0.286, 19.958], [-12.833, 0.795, 19.958], [-0.362, -0.224, 21.852], [-3.105, 0.286, 21.852], [-5.847, 0.795, 21.852], [-8.589, 1.304, 21.852], [-11.332, 1.814, 21.852], [-0.102, 2.323, 21.852], [-2.844, 2.832, 21.852], [-5.587, 3.342, 21.852], [-8.329, 3.851, 21.852], [-11.071, 4.361, 21.852]]}, "run_times": ["search of a film's placings with PET-MAD (120 atoms): 68 s on 16 vCPUs (AMD EPYC).", "r²SCAN+rVV10 relaxation of a slab, 5 runs (40 to 120 atoms): 32 to 1,317 s each on 16 vCPUs (AMD EPYC, Intel Xeon).", "r²SCAN+rVV10 levels of a slab (120 atoms): 75 s on 16 vCPUs (Intel Xeon)."]}